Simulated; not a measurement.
{"material": "amorphous SiO₂/largely crystalline HfO₂ with an oxide layer of 50% Dy and 50% Y", "family": "dipole layers between amorphous silica and largely crystalline hafnia", "design": {"dopant": "Dy", "codopant": "Y", "share": 50}, "added_cations_1e14_per_cm2": {"Dy": 3.63, "Y": 3.63}, "method": "Learned potentials made this structure. NEP89 quenched the two films, and PET-MAD relaxed them, and then, with every mass set to 25 u, melted the middle of the stack at 5000 K, held it at 3200 K for 4.5 ps, cooled it to 1400 K in 9 ps and then to 100 K, and relaxed it. r²SCAN in our DFT code at 500 eV (PAW, Γ point, dipole correction) then relaxed it for up to 12 steps, towards 0.12 eV/Å. Atoms tagged 0 stayed where the potentials put them, and those tagged 2 moved as one body. The undoped stacks' and crystalline oxides' values were calculated beforehand in our DFT code, with the same PAW files. A threshold shift is the vacuum step of a blank, which is the same stack with a layer of HfO₂, less this stack's. The learned potential is poor for open 4f shells, so it melted Y in place of Dy, and only the DFT relaxation tells the two apart. There Dy is trivalent, with its 4f electrons held in the core, so their levels are left out of the gap.", "check_against_measurements": "This method missed its check: for six elements, differences between mean shifts were 0.32 V off, where 0.25 was allowed and predicting no change gives 0.44. That supports a large change's direction, and not its size. The other quantities are unchecked. Measured with Dy alone, in other stacks: about −0.25 V from a 1 nm cap, of which an unknown share reached the interface (Van Elshocht et al., Journal of Vacuum Science and Technology B 27, 209, 2009). Measured with Y alone, in other stacks: −0.14 V for 0.1 nm of its oxide, and −0.22 V for 0.7 nm (Zheng et al., IEEE Transactions on Electron Devices, 2022).", "limits": "There is no silicon channel, gate metal or fixed charge, and the layer was put at the interface by hand. The potentials have no explicit long-range electrostatics. PET-MAD's energies favour large dipoles more than r²SCAN's do, so it probably exaggerates differences between layers. The slab's free faces can set its gap. The melt's height is fixed by an assumed volume for each oxide, which the added thickness mostly repeats.", "note": "This is one small glass. Its step scatters from glass to glass by 0.6 to 1.2 V, depending on the layer, so only the mean of many is a prediction. A state's shares are as our DFT code divides it among the atoms, and another division would give other shares.", "caution": "Some of these results are doubtful; see the notes after them.", "zero_of_the_shifts": "The blank only adds HfO₂ to HfO₂, which should shift nothing, yet its vacuum step lies 0.26 ± 0.05 V from that of the stack with no layer, for an unknown cause. So the zero of these shifts is unsure by about that much, and those from the blank were mostly more negative than the measured ones.", "threshold_shift_of_all_cells_V": {"mean": -0.301, "standard_error": 0.07, "cells": 128, "mean_from_the_stack_with_no_layer": -0.036}, "r2SCAN": {"vacuum_step_hafnia_less_silica_eV": -1.053, "slab_gap_eV": 4.388, "highest_filled_state_shares": {"Si": 0.0, "O": 0.93, "Hf": 0.02, "Y": 0.01, "Dy": 0.03}, "lowest_empty_state_shares": {"Si": 0.0, "O": 0.41, "Hf": 0.58, "Y": 0.01, "Dy": 0.0}, "threshold_shift_V": -0.351, "largest_force_left_eV_per_angstrom": 0.08, "dopants": {"Dy": {"effective_coordination_number": 4.53, "oxygen_bond_angstrom": 2.21, "share_of_its_oxygens_on_Si": 0.61, "share_of_its_oxygens_on_Hf": 0.33}, "Y": {"effective_coordination_number": 6.05, "oxygen_bond_angstrom": 2.326, "share_of_its_oxygens_on_Si": 0.3, "share_of_its_oxygens_on_Hf": 0.65}}, "Si_O_Si_bridges": 42, "oxygens_on_one_Si": 12, "O_O_bonds": 0}, "structure_from_the_learned_potentials": {"cell_angstrom": [10.5, 10.5, 29.0], "elements": "Si O Si O O Si Si O Si O O O O Si O Si O O O O Si O Si O O Si Si Si O O O O Si O O Si O O O Si O O O Si O Si O O O O O O O Si Si O O O O O O O Si Si Si O Si O O Si O O O Hf O O O Hf Hf O Hf O O O O O O O O O O Hf O O O Hf O O O Hf O O O O O Hf O O O Hf O Hf O Hf Hf O Hf O O O O O Hf Hf O Hf Hf O O O Hf O Hf Hf O O Hf O O O Hf O Hf Hf O O O O Y O Dy Y Y O O O Dy Dy O O O Dy O Y", "tags": "00001100011011111111101000011110101011010100110101001100111000000000110012211121221212212221111111212211222122122122121112221111221221122122211111111111111111111111", "positions_angstrom": [[4.75, 7.036, 8.714], [2.42, 5.132, 5.968], [0.911, 1.338, 6.233], [9.968, 1.146, 5.464], [6.83, 1.216, 10.076], [7.466, 5.784, 9.383], [4.015, 5.354, 6.346], [6.361, 6.863, 8.924], [9.177, 10.267, 5.897], [10.46, 7.97, 10.191], [4.875, 10.389, 15.014], [8.077, 5.046, 8.066], [1.761, 3.418, 13.623], [4.052, 1.325, 15.099], [2.952, 1.036, 13.804], [0.313, 8.033, 11.791], [2.25, 4.446, 10.678], [9.429, 7.606, 12.611], [4.486, 0.271, 9.238], [2.173, 8.932, 9.241], [1.288, 4.645, 9.438], [4.184, 5.686, 7.954], [3.637, 9.437, 9.874], [8.884, 2.545, 8.178], [4.571, 6.675, 5.557], [6.017, 2.934, 6.32], [1.333, 4.062, 6.561], [7.581, 1.302, 11.564], [0.555, 9.606, 12.082], [2.64, 4.709, 15.81], [3.453, 9.855, 11.402], [9.097, 10.41, 7.537], [8.955, 4.003, 10.9], [2.568, 8.235, 5.577], [0.736, 1.542, 12.092], [8.727, 3.839, 7.205], [8.684, 0.106, 11.966], [6.777, 1.338, 12.968], [7.56, 3.459, 6.116], [8.422, 6.457, 12.066], [10.188, 4.301, 6.568], [5.45, 8.314, 13.664], [1.618, 2.688, 5.727], [0.97, 7.788, 8.929], [1.292, 6.211, 8.975], [10.254, 0.4, 11.5], [4.386, 8.223, 7.653], [7.462, 4.424, 10.316], [6.209, 0.022, 7.572], [9.993, 0.663, 9.922], [0.701, 8.116, 7.395], [10.209, 9.089, 5.376], [10.234, 4.185, 9.897], [1.468, 1.83, 13.526], [6.171, 10.5, 5.942], [0.667, 1.459, 7.832], [8.141, 6.779, 10.514], [7.189, 6.362, 13.17], [4.318, 7.874, 10.031], [5.818, 1.536, 5.481], [7.659, 10.104, 5.367], [1.819, 3.884, 8.083], [4.148, 8.184, 6.031], [5.887, 1.155, 8.682], [1.2, 8.951, 6.091], [4.926, 4.071, 5.928], [9.696, 1.158, 8.423], [5.078, 9.391, 5.441], [5.314, 6.209, 15.136], [5.556, 6.67, 13.598], [1.77, 10.483, 6.102], [5.759, 2.565, 7.891], [3.88, 1.121, 19.389], [4.05, 2.675, 23.209], [0.05, 9.679, 21.621], [6.437, 4.458, 19.97], [7.591, 0.841, 15.959], [5.081, 9.705, 19.483], [6.716, 7.925, 22.106], [9.216, 5.036, 12.148], [4.053, 6.174, 23.208], [2.907, 0.926, 23.631], [1.191, 0.949, 19.965], [5.349, 7.924, 23.579], [3.703, 6.784, 17.537], [0.052, 6.177, 21.62], [5.301, 9.678, 21.622], [1.072, 6.654, 17.852], [0.097, 4.425, 23.575], [7.826, 2.675, 21.817], [7.829, 6.176, 21.816], [1.883, 6.475, 16.017], [6.46, 7.972, 19.915], [9.165, 1.001, 19.636], [1.036, 2.469, 17.813], [4.992, 6.188, 19.483], [1.116, 9.668, 18.063], [2.864, 8.022, 15.206], [8.157, 4.426, 23.628], [10.375, 6.099, 19.476], [5.298, 2.676, 21.622], [2.909, 7.926, 23.63], [9.146, 4.472, 19.626], [1.145, 7.923, 20.072], [0.047, 2.674, 21.618], [9.302, 2.674, 23.205], [2.906, 4.426, 23.633], [8.824, 6.097, 17.641], [5.348, 4.424, 23.578], [9.305, 9.674, 23.209], [6.226, 2.662, 17.943], [9.301, 6.174, 23.206], [0.1, 0.926, 23.578], [7.638, 4.403, 18.22], [1.465, 4.426, 22.105], [2.579, 9.676, 21.818], [2.287, 0.863, 18.132], [5.301, 6.175, 21.621], [6.23, 9.502, 17.854], [6.438, 0.861, 19.869], [1.12, 4.456, 19.983], [8.159, 0.927, 23.633], [4.052, 9.676, 23.207], [6.715, 0.926, 22.107], [9.188, 7.832, 19.591], [10.179, 9.708, 19.521], [7.709, 7.941, 18.142], [0.224, 5.985, 15.165], [2.576, 2.676, 21.82], [2.579, 6.174, 21.819], [5.082, 2.728, 19.547], [5.349, 0.927, 23.58], [1.465, 0.925, 22.104], [2.427, 8.081, 18.56], [4.166, 4.374, 18.811], [7.827, 9.676, 21.825], [1.467, 7.925, 22.104], [9.129, 3.842, 14.909], [8.158, 7.923, 23.632], [0.099, 7.927, 23.577], [6.714, 4.425, 22.104], [6.26, 6.265, 17.977], [7.722, 0.959, 18.094], [10.368, 2.74, 19.455], [7.009, 4.448, 16.22], [0.516, 1.475, 14.758], [3.915, 7.92, 19.906], [1.601, 7.265, 12.359], [7.076, 9.86, 14.483], [4.988, 2.658, 15.031], [7.342, 2.688, 14.89], [4.725, 4.482, 16.487], [4.921, 8.214, 16.258], [8.784, 9.695, 17.976], [3.158, 1.491, 16.426], [3.653, 9.576, 17.907], [2.471, 5.219, 12.582], [3.309, 9.204, 13.321], [8.811, 2.727, 17.845], [7.409, 8.093, 15.909], [8.653, 2.543, 11.479], [0.592, 3.416, 15.697], [4.477, 5.986, 12.659], [8.543, 5.94, 15.387]]}, "structure_after_r2SCAN": {"cell_angstrom": [10.5, 10.5, 29.0], "elements": "Si O Si O O Si Si O Si O O O O Si O Si O O O O Si O Si O O Si Si Si O O O O Si O O Si O O O Si O O O Si O Si O O O O O O O Si Si O O O O O O O Si Si Si O Si O O Si O O O Hf O O O Hf Hf O Hf O O O O O O O O O O Hf O O O Hf O O O Hf O O O O O Hf O O O Hf O Hf O Hf Hf O Hf O O O O O Hf Hf O Hf Hf O O O Hf O Hf Hf O O Hf O O O Hf O Hf Hf O O O O Y O Dy Y Y O O O Dy Dy O O O Dy O Y", "tags": "00001100011011111111101000011110101011010100110101001100111000000000110012211121221212212221111111212211222122122122121112221111221221122122211111111111111111111111", "positions_angstrom": [[4.75, 7.036, 8.714], [2.42, 5.132, 5.968], [0.911, 1.338, 6.233], [9.968, 1.146, 5.464], [6.846, 1.261, 10.03], [7.488, 5.824, 9.353], [4.015, 5.354, 6.346], [6.361, 6.863, 8.924], [9.177, 10.267, 5.897], [10.499, 8.072, 10.193], [4.622, 10.848, 14.813], [8.077, 5.046, 8.066], [1.414, 3.755, 13.375], [3.843, 1.812, 14.888], [2.737, 1.474, 13.636], [0.313, 8.141, 11.79], [2.292, 4.498, 10.662], [9.401, 7.754, 12.551], [4.494, 0.292, 9.197], [2.192, 8.916, 9.152], [1.301, 4.655, 9.447], [4.184, 5.686, 7.954], [3.626, 9.456, 9.792], [8.884, 2.545, 8.178], [4.571, 6.675, 5.557], [6.017, 2.934, 6.32], [1.333, 4.062, 6.561], [7.532, 1.455, 11.51], [0.509, 9.725, 12.121], [2.483, 5.265, 15.236], [3.322, 9.98, 11.253], [9.097, 10.41, 7.537], [8.944, 4.121, 10.907], [2.568, 8.235, 5.577], [0.599, 1.68, 11.985], [8.727, 3.839, 7.205], [8.585, 0.244, 12.013], [6.622, 1.602, 12.823], [7.56, 3.459, 6.116], [8.385, 6.641, 11.973], [10.188, 4.301, 6.568], [5.246, 8.708, 13.43], [1.618, 2.688, 5.727], [0.97, 7.788, 8.929], [1.245, 6.214, 8.973], [10.156, 0.474, 11.503], [4.386, 8.223, 7.653], [7.437, 4.512, 10.328], [6.209, 0.022, 7.572], [9.903, 0.642, 9.921], [0.701, 8.116, 7.395], [10.209, 9.089, 5.376], [10.236, 4.231, 9.922], [1.216, 2.165, 13.401], [6.171, 10.5, 5.942], [0.667, 1.459, 7.832], [8.223, 6.87, 10.388], [7.105, 6.751, 13.026], [4.329, 7.916, 10.014], [5.818, 1.536, 5.481], [7.659, 10.104, 5.367], [1.819, 3.884, 8.083], [4.148, 8.184, 6.031], [5.887, 1.155, 8.682], [1.2, 8.951, 6.091], [4.926, 4.071, 5.928], [9.696, 1.158, 8.423], [5.078, 9.391, 5.441], [5.054, 6.67, 14.892], [5.434, 7.066, 13.363], [1.77, 10.483, 6.102], [5.759, 2.565, 7.891], [3.462, 1.674, 19.088], [3.611, 3.257, 22.88], [-0.389, 10.261, 21.291], [5.999, 5.025, 19.649], [7.266, 1.368, 15.725], [4.667, 10.266, 19.156], [6.277, 8.507, 21.777], [9.12, 5.195, 12.126], [3.614, 6.756, 22.878], [2.468, 1.508, 23.301], [0.793, 1.518, 19.622], [4.91, 8.506, 23.249], [3.324, 7.281, 17.258], [-0.387, 6.759, 21.291], [4.861, 10.26, 21.293], [0.738, 7.162, 17.553], [-0.342, 5.007, 23.246], [7.387, 3.257, 21.488], [7.389, 6.758, 21.486], [1.644, 6.946, 15.738], [6.043, 8.531, 19.604], [8.768, 1.557, 19.352], [0.68, 3.045, 17.488], [4.568, 6.738, 19.144], [0.72, 10.242, 17.715], [2.559, 8.55, 15.02], [7.717, 5.008, 23.299], [9.975, 6.656, 19.144], [4.858, 3.258, 21.292], [2.469, 8.508, 23.3], [8.741, 5.021, 19.372], [0.744, 8.525, 19.731], [-0.392, 3.256, 21.288], [8.863, 3.256, 22.876], [2.467, 5.008, 23.304], [8.47, 6.633, 17.438], [4.909, 5.006, 23.248], [8.865, 10.256, 22.879], [5.817, 3.227, 17.626], [8.862, 6.756, 22.876], [-0.339, 1.508, 23.248], [7.261, 4.942, 17.964], [1.026, 5.008, 21.775], [2.139, 10.258, 21.489], [1.903, 1.421, 17.801], [4.861, 6.757, 21.292], [5.844, 10.02, 17.548], [6.017, 1.43, 19.545], [0.717, 5.027, 19.646], [7.719, 1.509, 23.303], [3.613, 10.258, 22.878], [6.276, 1.508, 21.778], [8.802, 8.402, 19.317], [9.801, 10.276, 19.197], [7.345, 8.485, 17.891], [-0.064, 6.368, 15.058], [2.136, 3.258, 21.49], [2.14, 6.756, 21.489], [4.654, 3.282, 19.228], [4.909, 1.509, 23.25], [1.026, 1.507, 21.774], [2.022, 8.651, 18.222], [3.753, 4.904, 18.461], [7.388, 10.258, 21.495], [1.028, 8.507, 21.775], [8.853, 4.298, 14.719], [7.719, 8.505, 23.303], [-0.34, 8.509, 23.247], [6.275, 5.007, 21.775], [5.871, 6.829, 17.66], [7.338, 1.513, 17.829], [9.978, 3.301, 19.133], [6.72, 4.947, 15.945], [0.293, 1.855, 14.657], [3.502, 8.485, 19.57], [1.578, 7.36, 12.36], [6.85, 10.296, 14.313], [4.762, 3.132, 14.666], [7.084, 3.171, 14.606], [4.457, 4.896, 16.181], [4.651, 8.635, 16.026], [8.392, 10.251, 17.695], [2.984, 2.134, 16.21], [3.264, 10.139, 17.588], [2.579, 5.413, 12.526], [3.126, 9.722, 13.235], [8.423, 3.278, 17.594], [7.138, 8.554, 15.691], [8.63, 2.659, 11.472], [0.327, 3.944, 15.387], [4.583, 6.176, 12.375], [8.277, 6.422, 15.2]]}, "notes_on_the_results": {"known_limit": "Where our DFT code holds a lanthanide's 4f shell in the core, it uses pslibrary's PAW files with an added f projector. That projector was set by agreement with VASP, so a repeat in VASP isn't wholly independent. "}, "run_times": ["melt and quench of 2 cells with the learned potential PET-MAD, 64 runs (164 atoms): 2,441 to 5,552 s each on 4 vCPUs (AMD EPYC, Intel Xeon).", "r²SCAN relaxation in our DFT code, 128 runs (164 atoms): 108 to 2,228 s each on 16 vCPUs (AMD EPYC, Intel Xeon).", "HSE06 single point in our DFT code, 4 runs (164 atoms): 458 to 1,429 s each on 16 vCPUs (AMD EPYC, Intel Xeon)."]}